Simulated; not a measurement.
{"formula": "LaScRuO6", "space_group": "P312", "property": "lattice thermal conductivity", "of": {"temperature_K": 300}, "method": {"name": "harmonic phonons by finite displacements in r²SCAN", "program": "Our DFT code for the forces and phonopy 4.13 for the interpolation, with our own scripts for the force constants and sums", "known_error": "In our tests of r²SCAN, 11 of 136 crystals with a measured structure had an imaginary mode, and in 7 crystals whose lowest mode was at 20i to 73i cm⁻¹, VASP's lay within 9 cm⁻¹ of it."}, "notes": ["The electrons are smeared by 0.15 eV, which weakens any anomaly that comes from the Fermi surface.", "The k-points can move a metal's low modes far: in our tests a denser mesh raised one by half in one metal, and made a large imaginary one real in another.", "The spectrum is that of this magnetic state, and weak moments that the real metal lacks could hide an instability.", "The remaining notes are on the crystal's structure and ground state.", "Without a U, r²SCAN can turn an insulating oxide or halide with moments into a metal.", "r²SCAN can give a metal moments that are too large, or that the real one lacks, and can choose the wrong order."], "caution": "The crystal's structure or ground state is in some doubt; see the notes after the results.", "values": {"conductivity_W_per_m_K": null}, "structure": {"cell": {"a": 5.275, "c": 5.131}, "sites": [["La", "1a", 0, 0, 0], ["Sc", "1d", "1/3", "2/3", 0.5], ["Ru", "1f", "2/3", "1/3", 0.5], ["O", "6l", 0.3784, 0.0246, 0.7118]], "relaxed_in": "r²SCAN", "starting_structure": "a calculated one from the Alexandria database"}, "ground_state": {"method": "r²SCAN", "program": "our DFT code", "energy_above_hull_meV_per_atom": 78, "magnetic_order": "ferromagnetic"}, "notes_on_the_results": {"notes": ["No conductivity was calculated, since the Boltzmann equation needs every phonon to be real.", "There are imaginary modes at 1 of the 4 wavevectors that were calculated. The lowest calculated mode is 16i cm⁻¹ at L. It has 65% of its kinetic energy on La, 17% on O and 11% on Ru, and moves the atoms mostly perpendicular to c. La moves furthest. So in r²SCAN the crystal would distort at 0 K, but that functional can invent such a mode in a magnetic metal. In our test it gave a stable ferromagnet (hcp Co) a mode of about 250i cm⁻¹ in two codes, where PBEsol has a real one at 266 cm⁻¹.", "The remaining notes are on the crystal's structure and ground state.", "The Ru ions lie on a symmetry axis and, by a rough count from the net moment, may have their d level partly filled. Uniform strains that split it led to no clearly lower state, but no run started from a Jahn–Teller distortion that alternates from ion to ion. So r²SCAN could have missed a gap that needs such a distortion, or an order of the orbitals or charges.", "The ground state leaves out spin–orbit coupling, which is strong on Ru, and can change or remove the moments, and with them the order and any gap."]}, "run_times": {"this_property": ["Our DFT code, r²SCAN single point (9 atoms, 640 k-points, spin-polarised): 42 s on 4 vCPUs (AMD EPYC).", "Our DFT code, r²SCAN single point, 61 runs (spin-polarised): from 27 s (9 atoms, 1,200 k-points) to 2.5 min (18 atoms, 600 k-points) on 16 vCPUs (AMD EPYC), summing to 72 min.", "phonopy, phonon spectrum and thermal properties from given force constants (9 atoms): 2 s on 4 vCPUs (AMD EPYC).", "phonopy, phonon density of states from given force constants (9 atoms): 1 s on 4 vCPUs (AMD EPYC).", "Together these used 19 vCPU-hours."]}}